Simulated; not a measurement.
{"conductor": "Ru (hcp)", "boundary": "(10-11)[1-210] symmetric tilt boundary", "disorientation_deg": 58, "series": ["The resistance of grain boundaries in Ru (hcp): symmetric tilt about [1-210]", "The resistance of grain boundaries in Ru (hcp): twins by 180° about the boundary's normal", "The resistance of the (10-11)[1-210] symmetric tilt boundary in hcp conductors"], "method": "Landauer transmission at zero bias between two semi-infinite perfect crystals, from plane-wave PAW DFT in our DFT code, in r²SCAN, PBEsol and LAK (the meta-GGA of Lebeda, Aschebrock and Kümmel), all on one structure. The junction's potential comes from a slab of 46 atoms, with about 15 Å or more of each crystal, k-points that span 38 Å or more, a Gaussian smearing of 0.1 eV and no search for lower electronic states. The program then solved that slab again with Fermi–Dirac occupations at 300 K, on k-points that it chose for an error of 1% in the resistance (155 inequivalent ones in r²SCAN, where the table of runs counts the first run's). Each crystal's potential comes from a bulk run of its own. The plane waves fade out smoothly around 450 eV in r²SCAN, 360 eV in PBEsol and 570 eV in LAK. The conductance per area, G, is averaged over the electrons' energies at 300 K, with the atoms at rest, and is summed over 1,217 inequivalent k-points in r²SCAN, which the program refined. With G₁ and G₂ the perfect crystals' ballistic conductances, the specific resistance is 1/G − (1/G₁ + 1/G₂)/2, a formula that takes the arriving electrons' directions to be randomised. 1 fΩ m² is 10⁻¹⁵ Ω m².", "structure_found_by": "The clean boundary is flat, ordered and at 0 K. 1,969 trials on interatomic potentials, ranked by the learned potential PET-MAD, proposed its forms. r²SCAN relaxed the best in a periodic bicrystal, whose boundaries are about 14 Å apart, and this is the lowest that ended soundly, or the simplest that ties with it. It was then set between two perfect crystals at r²SCAN's lattice, which were held at the offset of that bicrystal's grains, and r²SCAN relaxed the 19 Å between them again, in a slab with about 7 Å or more of each.", "tests": "On 15 ordered grain boundaries in 11 conductors, 25 Å of each crystal in the slab changed the resistance by at most 0.5%. Relaxing a region about 10 Å thicker around each of those boundaries changed its resistance by at most 2%. As a second code, SIESTA with TBtrans repeated 200 of our smaller ordered boundaries in PBEsol, on the same structures and by the same formula. Of those, 95 had a guest, and 183 were drawn at random. It gave no result on 2 more. Our DFT code's whole resistance differed from SIESTA's by a median 1.3%, and by at most 20%.", "lab_check": "This method missed its lab check. As a share of what measured polycrystals show for each boundary crossed, which is itself uncertain by up to twofold, the median resistance of clean coincidence boundaries was about 90% in Al, 20% in Cu and 20% in Ni. Against less certain measurements it was about 50% in Au and 80% in Mo. Aluminium's coherent twin resisted 9 times as much as in its one measurement, in each of two programs. Earlier studies by this method missed too, as real boundaries in bulk metals resisted more than the calculated ones.", "results": {"r²SCAN": {"specific_resistance_fOhm_m2": 0.284, "conductance_per_fOhm_m2": 1.112, "perfect_crystal's_ballistic_conductance_per_fOhm_m2": 1.62, "percent_of_channels_reflected": 31.5, "program's_estimate_of_the_k_sum's_error_in_the_conductance_percent": 0.5}, "PBEsol": {"specific_resistance_fOhm_m2": 0.283, "conductance_per_fOhm_m2": 1.109, "perfect_crystal's_ballistic_conductance_per_fOhm_m2": 1.62, "percent_of_channels_reflected": 31.4, "program's_estimate_of_the_k_sum's_error_in_the_conductance_percent": 0.5}, "LAK": {"specific_resistance_fOhm_m2": 0.287, "conductance_per_fOhm_m2": 1.109, "perfect_crystal's_ballistic_conductance_per_fOhm_m2": 1.63, "percent_of_channels_reflected": 31.8, "program's_estimate_of_the_k_sum's_error_in_the_conductance_percent": 0.5}}, "range_across_methods_as_percent_of_their_mean": 1.3, "resistivity_that_one_such_boundary_across_a_line_every_10_nm_would_add_uOhm_cm": {"r²SCAN": 2.84, "PBEsol": 2.83, "LAK": 2.87}, "copper_calculated_likewise": {"boundary": "Σ5 (210)[001] symmetric tilt boundary", "specific_resistance_fOhm_m2": {"r²SCAN": 0.142, "PBEsol": 0.14, "LAK": 0.146}, "this_boundary's_over_that": {"r²SCAN": 2.0, "PBEsol": 2.0, "LAK": 2.0}}, "the_boundary": {"about": "In r²SCAN, for the clean boundary in the periodic bicrystal. A bond joins atoms within 3.24 Å. An atom is disturbed if its neighbours lie, as a root mean square, over a tenth of the shortest bond from their places in either grain.", "lattice_constants_A": [2.704, 2.704, 4.262], "energy_J_m2": 0.591, "excess_volume_A3_per_A2": 0.06, "repeat's_area_A2": 13.2, "the_boundary's_plane_is": "a mirror", "disturbed_atoms_per_nm2": 15.2, "net_bonds_missing_per_nm2": 0.0, "shortest_distances_A": {"bicrystal": {"Ru–Ru": 2.53}, "bulk": {"Ru–Ru": 2.64}}}, "its_electrons": {"method": "r²SCAN", "percent_reflected_at_0.15_eV_below_the_Fermi_level_at_it_and_0.15_eV_above": [32, 32, 32], "least_and_most_Bader_charge_e": {"between_the_crystals": {"Ru": [-0.01, 0.01]}, "in_the_lower_crystal": {"Ru": 0.0}}}, "structure": {"repeat_in_the_plane_A": [[2.7041, 0.0, 0.0], [-1.352, 4.8633, 0.0]], "lower_crystal": {"fills_the_heights_below_A": 5.163, "vectors_A": [[-2.7041, 0.0, 0.0], [-1.3521, -4.8633, 0.0], [1.3521, 1.1277, 2.0524]], "atoms_A": [["Ru", 2.028, 0.746, 6.36], ["Ru", 3.38, -0.746, 8.07]]}, "atoms_between_A": [["Ru", 0.676, 2.993, 6.017], ["Ru", 2.028, 0.747, 6.362], ["Ru", -0.676, 4.119, 8.069], ["Ru", 0.676, 1.875, 8.411], ["Ru", 2.028, 0.388, 10.133], ["Ru", -0.676, 3.005, 10.455], ["Ru", 0.676, 1.515, 12.152], ["Ru", 0.676, 4.094, 12.545], ["Ru", -0.676, 2.668, 14.431], ["Ru", 0.676, 0.428, 14.431], ["Ru", 0.676, 4.094, 16.317], ["Ru", 0.676, 1.515, 16.709], ["Ru", -0.676, 3.005, 18.407], ["Ru", 2.028, 0.388, 18.728], ["Ru", 0.676, 1.875, 20.45], ["Ru", -0.676, 4.119, 20.792], ["Ru", 2.028, 0.747, 22.499], ["Ru", 0.676, 2.993, 22.844]], "upper_crystal": {"fills_the_heights_above_A": 23.698, "vectors_A": [[2.7041, 0.0, 0.0], [1.3521, 4.8633, 0.0], [-1.3521, -1.1277, 2.0524]], "atoms_A": [["Ru", -0.676, 4.117, 20.791], ["Ru", -2.028, 5.609, 22.501]]}}, "run_times": ["r²SCAN relaxation between two leads, in our DFT code (30 atoms): 27 s on 16 vCPUs (AMD EPYC).", "r²SCAN transmission in our DFT code (46 atoms): 602 s on 32 vCPUs (AMD EPYC).", "PBEsol transmission in our DFT code (46 atoms): 304 s on 32 vCPUs (AMD EPYC).", "LAK transmission in our DFT code (46 atoms): 609 s on 32 vCPUs (AMD EPYC)."]}